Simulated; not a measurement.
{"material": "amorphous Al₆₀Zr₄₀ oxide", "nominal_atomic_percent": {"Al": 22.22, "O": 62.96, "Zr": 14.81}, "how_its_cells_were_made": "The learned potential PET-MAD-S 1.6 cooled 6 melts of about 99 atoms (starting temperature 3600 to 4000 K) at 79 to 87 K/ps, with its pressure corrected to DFT's, to 45% of their starting temperature, and then to 300 K in a few ps. VASP, in r²SCAN+rVV10 without spin, then relaxed each glass's atoms and volume at 0 K. Springs kept the hot anions from pairing. So fast a quench leaves more disorder than a real glass has, and the composition may really crystallise or unmix.", "cell": "Number 4 of 6. One cell's values scatter about the glass's.", "atoms_in_the_cell": {"Al": 22, "O": 63, "Zr": 15}, "structure": {"method": "A learned potential's quench, last relaxed in r²SCAN+rVV10 by our DFT code.", "cubic_cell_side_angstrom": 10.397, "positions_angstrom": {"Al": [[3.75, 6.36, 2.39], [1.9, 8.62, 0.5], [2.48, 9.29, 7.6], [2.29, 1.91, 7.66], [0.97, 3.83, 9.25], [5.98, 5.57, 9.56], [6.31, 5.91, 2.01], [6.56, 3.1, 8.92], [4.51, 3.78, 6.43], [1.92, 1.08, 4.8], [4.27, 7.61, 10.22], [2.05, 8.56, 3.57], [9.65, 9.6, 0.54], [1.66, 1.32, 0.33], [4.22, 3.67, 3.7], [6.22, 2.0, 1.18], [5.4, 8.23, 4.0], [8.79, 5.43, 3.98], [3.34, 0.89, 2.44], [6.06, 5.39, 5.01], [9.88, 7.56, 2.47], [1.46, 7.22, 6.31]], "O": [[9.66, 4.15, 9.28], [3.1, 7.7, 6.88], [7.74, 1.02, 1.57], [10.35, 0.71, 1.1], [1.22, 1.9, 6.23], [0.85, 8.57, 7.33], [2.3, 2.3, 1.76], [4.77, 5.77, 0.94], [2.93, 4.72, 2.59], [8.58, 10.13, 9.6], [4.91, 9.09, 5.48], [0.02, 4.73, 4.08], [2.71, 10.32, 6.04], [3.08, 8.67, 9.36], [1.19, 7.6, 4.66], [6.4, 7.2, 5.12], [7.4, 3.25, 0.24], [9.41, 10.02, 4.08], [8.75, 9.89, 6.86], [7.77, 4.98, 5.41], [0.61, 2.09, 9.53], [3.04, 4.07, 5.2], [5.41, 8.97, 0.14], [5.03, 0.6, 1.72], [2.22, 10.3, 3.48], [3.87, 2.17, 6.92], [4.96, 6.78, 8.87], [8.94, 7.21, 3.9], [5.1, 4.02, 9.55], [6.67, 0.87, 6.16], [4.88, 10.16, 7.84], [7.3, 4.92, 8.56], [8.67, 8.6, 1.56], [9.46, 3.61, 6.61], [5.05, 3.14, 2.0], [5.14, 5.48, 3.43], [5.98, 1.37, 9.75], [8.95, 7.3, 6.58], [8.18, 2.35, 4.17], [7.78, 5.11, 2.57], [0.69, 5.71, 6.8], [0.41, 8.79, 9.96], [0.75, 2.25, 3.8], [2.99, 7.33, 1.03], [7.09, 6.21, 0.4], [0.96, 8.45, 2.11], [2.62, 10.29, 0.89], [10.19, 5.96, 1.7], [3.29, 2.09, 9.95], [8.01, 2.03, 8.31], [9.73, 3.23, 1.42], [6.87, 8.45, 7.74], [1.94, 3.67, 7.85], [5.58, 3.53, 4.9], [5.99, 7.63, 2.38], [2.31, 0.4, 8.56], [6.69, 9.53, 3.72], [3.69, 1.75, 4.07], [6.06, 3.23, 7.24], [3.68, 7.8, 3.49], [4.99, 5.55, 6.44], [9.27, 6.67, 9.16], [1.74, 4.45, 0.28]], "Zr": [[4.18, 0.21, 9.74], [9.49, 8.49, 8.24], [7.64, 2.78, 6.04], [8.97, 5.46, 7.48], [7.0, 0.05, 8.03], [8.79, 5.18, 0.45], [6.7, 9.43, 1.69], [0.93, 4.0, 2.37], [9.39, 1.32, 3.11], [4.65, 0.65, 5.78], [3.68, 3.82, 0.6], [8.24, 8.76, 5.19], [9.02, 1.98, 10.13], [5.16, 7.56, 6.94], [1.02, 3.91, 5.81]]}}, "density": {"method": "The volume that VASP's r²SCAN+rVV10 gave after the learned potential's quench.", "known_error": "It was 4% from the measured density (root mean square) in 45 oxide glasses and dense films.", "g_per_cm3": 4.39}, "thermal_conductivity": {"method": "Calculated by the harmonic theory of Allen and Feldman, in r²SCAN+rVV10 without spin, by our plane-wave PAW DFT code. That relaxed the cell's atoms again at its volume, to 0.003 eV/Å, and found its force constants by perturbation theory, at 500 eV and Γ. They were interpolated to 4×4×4 wavevectors, with the long-ranged forces of the Born charges. A mode's diffusivity sums its couplings to the others by the heat flux, and we gave that sum's delta function a Gaussian's standard deviation of 1.4 meV, which is four spacings of the lower half of the modes. The modes have Bose–Einstein statistics, and the structure is frozen at every temperature. Anharmonicity, the long free paths of sound waves, any electrons' heat and a film's interfaces are left out.", "known_error": "It usually reads low, and it failed its check on films. For about 55 bulk oxide glasses at room temperature, it gave a median 0.8 of the measured value, and 0.65 to 1.1 for eight in ten. About a quarter of those were measured as diffusivities, which we multiplied by our own heat capacities. For 19 oxide and nitride films the median was 0.8 too, but that range was 0.5 to 1.6, and it predicted the changes between one laboratory's films no better than assuming none. In–Zn and In–Ga–Zn oxides read 0.45 to 0.75, and no oxide of Hf or Zr could be checked. Other temperatures are nearly unchecked, and the cold values can be much lower still, as Si₃N₄'s was at 100 K.", "at_300_k_w_per_m_k": 1.16, "along_x_y_and_z_at_300_k_w_per_m_k": [1.18, 1.14, 1.16], "by_temperature_w_per_m_k": {"100 K": 0.469, "150 K": 0.718, "200 K": 0.911, "250 K": 1.05, "300 K": 1.16, "400 K": 1.29, "500 K": 1.37, "600 K": 1.42}}, "dielectric_response": {"method": "Perturbation theory in r²SCAN+rVV10 by our DFT code, on a shifted 2×2×2 mesh, with the ions' part from the harmonic modes at Γ. One soft mode can dominate that part in a cell.", "known_error": "These weren't themselves checked against measurements. In 356 oxide cells both constants were a median 2% above those of a method in VASP, whose static constant erred by about 25% against measured oxides. That one was 1.6 to 1.8 times too high for five of nine films with much La or Zr, and only 0.4 to 0.6 of the four highest measured constants, those of Nb₂O₅, SrTa₂O₆, LaLuO₃ and a bismuth borate.", "electronic_dielectric_constant": 3.74, "static_dielectric_constant": 17.5, "mean_born_charges_e": {"Al": 2.95, "O": -2.19, "Zr": 4.85}}, "run_times": ["r²SCAN+rVV10 relaxation, perturbation theory with a field and Allen–Feldman sums in our DFT code (100 atoms): 373 s on 16 vCPUs (AMD EPYC)."]}